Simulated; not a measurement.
{"material": "amorphous SiO₂/largely crystalline HfO₂ with an oxide layer of 75% Ti and 25% Y", "family": "dipole layers between amorphous silica and largely crystalline hafnia", "design": {"dopant": "Ti", "codopant": "Y", "share": 25}, "added_cations_1e14_per_cm2": {"Ti": 5.44, "Y": 1.81}, "method": "Learned potentials made this structure. NEP89 quenched the two films, and PET-MAD relaxed them, and then, with every mass set to 25 u, melted the middle of the stack at 5000 K, held it at 3200 K for 4.5 ps, cooled it to 1400 K in 9 ps and then to 100 K, and relaxed it. r²SCAN at 500 eV (PAW, Γ point, dipole correction) then relaxed it for up to 12 steps, towards 0.12 eV/Å. Atoms tagged 0 stayed where the potentials put them, and those tagged 2 moved as one body. The undoped stacks' and crystalline oxides' values were calculated beforehand in the DFT code, with the same PAW files. A threshold shift is the vacuum step of a blank, which is the same stack with a layer of HfO₂, less this stack's.", "check_against_measurements": "This method missed its check: for six elements, differences between mean shifts were 0.32 V off, where 0.25 was allowed and predicting no change gives 0.44. That supports a large change's direction, and not its size. The other quantities are unchecked. Measured with Ti alone, in other stacks: about +0.25 V for 1 nm of its oxide (Maeng et al., Applied Physics Letters 96, 082905, 2010). Measured with Y alone, in other stacks: −0.14 V for 0.1 nm of its oxide, and −0.22 V for 0.7 nm (Zheng et al., IEEE Transactions on Electron Devices, 2022).", "limits": "There is no silicon channel, gate metal or fixed charge, and the layer was put at the interface by hand. The potentials have no explicit long-range electrostatics. PET-MAD's energies favour large dipoles more than r²SCAN's do, so it probably exaggerates differences between layers. The slab's free faces can set its gap. The melt's height is fixed by an assumed volume for each oxide, which the added thickness mostly repeats.", "note": "This is one small glass. Its step scatters from glass to glass by 0.6 to 1.2 V, depending on the layer, so only the mean of many is a prediction. A state's shares are as the DFT code divides it among the atoms, and another division would give other shares.", "zero_of_the_shifts": "The blank only adds HfO₂ to HfO₂, which should shift nothing, yet its vacuum step lies 0.26 ± 0.05 V from that of the stack with no layer, for an unknown cause. So the zero of these shifts is unsure by about that much, and those from the blank were mostly more negative than the measured ones. This layer's mean shift is negative from the blank and positive from the stack with no layer, so the calculation doesn't show which way it moves a threshold.", "threshold_shift_of_all_cells_V": {"mean": -0.105, "standard_error": 0.063, "cells": 127, "mean_from_the_stack_with_no_layer": 0.158}, "r2SCAN": {"vacuum_step_hafnia_less_silica_eV": -1.229, "slab_gap_eV": 3.039, "highest_filled_state_shares": {"O": 0.94, "Si": 0.0, "Hf": 0.05, "Y": 0.0, "Ti": 0.0}, "lowest_empty_state_shares": {"O": 0.21, "Si": 0.0, "Hf": 0.04, "Y": 0.0, "Ti": 0.75}, "threshold_shift_V": 0.058, "largest_force_left_eV_per_angstrom": 0.06, "dopants": {"Ti": {"effective_coordination_number": 4.42, "oxygen_bond_angstrom": 1.87, "share_of_its_oxygens_on_Si": 0.24, "share_of_its_oxygens_on_Hf": 0.64}, "Y": {"effective_coordination_number": 4.12, "oxygen_bond_angstrom": 2.185, "share_of_its_oxygens_on_Si": 0.14, "share_of_its_oxygens_on_Hf": 0.43}}, "Si_O_Si_bridges": 44, "oxygens_on_one_Si": 8, "O_O_bonds": 0}, "structure_from_the_learned_potentials": {"cell_angstrom": [10.5, 10.5, 29.0], "elements": "O O O O O Si Si O O O O O O O Si O O Si O O O Si Si Si Si O O Si O O O Si O Si O O O O O O O Si O O O Si O Si O O Si Si O O Si O Si O O Si Si O O O Si O Si O O Si O Si Hf Hf Hf Hf Hf O O O O Hf O O Hf O Hf Hf Hf O O O O Hf O Hf O O O O O O O O O O O O O O O Hf Hf O Hf O Hf O O O Hf O Hf O O O O Hf O Hf O Hf Hf Hf O O O O O O O O O Hf Y O O Y O Ti O Ti Ti O O O Ti O O O O O Ti O O O Ti", "tags": "11101111001111100001111010001011000001101101100001000001001011000110000121212121212221212211122211122221221121121221221211112211111121221221221111111111111111111111111", "positions_angstrom": [[2.896, 9.202, 12.803], [2.383, 7.707, 10.543], [2.227, 4.608, 10.015], [6.349, 4.383, 5.737], [6.597, 9.063, 9.184], [3.299, 7.915, 11.881], [2.357, 3.664, 11.348], [4.821, 8.066, 11.318], [3.03, 7.819, 6.089], [0.044, 4.913, 8.467], [0.383, 0.571, 9.428], [9.313, 2.746, 12.241], [8.075, 0.852, 10.909], [8.078, 7.136, 13.923], [5.217, 2.709, 11.694], [4.617, 9.996, 6.258], [5.6, 1.878, 5.743], [1.66, 4.864, 8.524], [2.139, 3.711, 7.491], [3.083, 6.632, 12.854], [7.224, 8.839, 11.644], [10.339, 3.544, 13.196], [2.473, 8.856, 9.401], [7.954, 4.515, 6.001], [6.224, 8.184, 10.544], [3.749, 8.804, 8.438], [10.024, 2.492, 7.423], [2.183, 3.877, 5.87], [4.818, 2.099, 10.266], [4.959, 3.397, 7.816], [9.2, 9.842, 12.795], [8.236, 2.482, 11.076], [3.728, 3.622, 5.44], [8.817, 10.15, 6.137], [9.662, 0.844, 5.406], [1.021, 2.878, 5.275], [1.15, 9.013, 8.436], [7.091, 9.77, 15.045], [6.531, 6.782, 9.668], [2.187, 6.271, 7.928], [1.229, 4.065, 12.462], [8.423, 5.685, 14.569], [5.723, 0.973, 8.216], [9.374, 9.038, 10.195], [2.634, 10.195, 10.289], [6.803, 7.678, 8.288], [1.872, 5.429, 5.462], [10.202, 9.527, 8.92], [5.679, 7.827, 7.119], [5.308, 3.103, 15.795], [5.149, 3.364, 6.189], [10.038, 2.383, 5.795], [9.385, 9.998, 7.638], [8.171, 4.303, 7.616], [5.798, 0.552, 6.634], [3.005, 1.53, 8.558], [9.48, 3.697, 8.365], [8.848, 3.365, 5.255], [6.794, 3.183, 11.449], [4.233, 8.568, 6.924], [8.488, 9.845, 11.342], [8.922, 3.126, 9.757], [7.244, 10.468, 6.254], [8.555, 5.945, 5.484], [9.135, 7.288, 6.204], [1.919, 2.172, 10.887], [4.573, 2.028, 8.699], [8.223, 7.359, 7.563], [0.26, 7.228, 6.382], [1.817, 6.752, 6.417], [8.934, 8.699, 5.402], [1.92, 1.041, 9.735], [1.014, 1.323, 23.309], [5.214, 4.868, 19.542], [3.608, 3.073, 22.224], [0.149, 8.278, 19.64], [8.856, 6.573, 22.201], [3.86, 3.054, 20.082], [2.492, 4.821, 21.928], [9.23, 4.8, 18.294], [7.737, 4.824, 21.916], [2.799, 2.995, 18.258], [4.979, 3.077, 23.697], [7.421, 10.067, 23.734], [6.273, 1.321, 23.32], [9.549, 7.871, 17.913], [3.609, 6.574, 22.221], [8.037, 2.986, 18.298], [8.854, 10.072, 22.2], [2.165, 3.07, 23.745], [9.291, 3.109, 16.546], [1.232, 10.081, 19.923], [4.283, 10.154, 15.241], [6.274, 4.822, 23.317], [10.223, 3.072, 23.676], [1.018, 4.82, 23.311], [4.062, 4.521, 17.931], [7.033, 8.69, 18.015], [4.105, 6.609, 20.097], [5.018, 1.329, 21.739], [5.019, 8.323, 21.737], [7.422, 6.573, 23.732], [2.164, 6.573, 23.738], [3.919, 10.042, 20.12], [7.738, 8.322, 21.913], [10.266, 1.326, 21.719], [1.145, 3.237, 19.471], [9.086, 2.769, 19.999], [10.266, 8.327, 21.721], [6.643, 6.661, 16.524], [1.442, 0.282, 15.234], [6.275, 8.32, 23.316], [0.498, 7.515, 16.462], [7.422, 3.074, 23.734], [1.017, 8.324, 23.308], [6.756, 4.545, 17.757], [3.607, 10.076, 22.22], [4.978, 10.076, 23.692], [9.916, 8.754, 15.31], [2.163, 10.073, 23.741], [0.308, 1.676, 16.207], [9.158, 6.623, 20.077], [5.348, 1.404, 19.65], [4.297, 8.722, 17.948], [10.224, 6.574, 23.675], [4.978, 6.574, 23.697], [1.482, 1.159, 17.939], [7.968, 6.51, 18.046], [6.47, 10.154, 19.964], [5.314, 8.245, 19.652], [7.119, 4.763, 14.799], [0.209, 5.138, 19.711], [8.855, 3.074, 22.201], [0.087, 1.291, 19.59], [2.49, 1.325, 21.926], [10.266, 4.821, 21.723], [6.837, 1.234, 18.026], [2.493, 8.326, 21.928], [5.016, 4.827, 21.738], [9.142, 10.032, 19.999], [10.222, 10.078, 23.674], [7.737, 1.322, 21.922], [6.498, 6.54, 19.451], [2.739, 10.052, 18.488], [5.58, 8.425, 16.2], [9.533, 4.874, 13.707], [5.269, 1.692, 12.929], [5.777, 1.232, 14.866], [1.461, 8.592, 17.861], [2.674, 9.716, 14.539], [9.396, 0.999, 17.918], [7.797, 10.216, 18.661], [0.033, 4.614, 16.578], [0.89, 5.726, 17.733], [1.177, 5.744, 15.279], [6.418, 3.117, 19.759], [5.762, 4.791, 16.093], [9.225, 6.019, 16.012], [1.449, 3.309, 16.635], [3.905, 3.738, 11.924], [2.347, 8.028, 15.296], [0.196, 2.56, 14.406], [8.518, 8.892, 14.222], [4.344, 5.991, 15.423], [3.977, 1.301, 18.128], [1.259, 6.726, 20.081], [2.785, 6.32, 14.625]]}, "structure_after_r2SCAN": {"cell_angstrom": [10.5, 10.5, 29.0], "elements": "O O O O O Si Si O O O O O O O Si O O Si O O O Si Si Si Si O O Si O O O Si O Si O O O O O O O Si O O O Si O Si O O Si Si O O Si O Si O O Si Si O O O Si O Si O O Si O Si Hf Hf Hf Hf Hf O O O O Hf O O Hf O Hf Hf Hf O O O O Hf O Hf O O O O O O O O O O O O O O O Hf Hf O Hf O Hf O O O Hf O Hf O O O O Hf O Hf O Hf Hf Hf O O O O O O O O O Hf Y O O Y O Ti O Ti Ti O O O Ti O O O O O Ti O O O Ti", "tags": "11101111001111100001111010001011000001101101100001000001001011000110000121212121212221212211122211122221221121121221221211112211111121221221221111111111111111111111111", "positions_angstrom": [[2.991, 9.175, 12.789], [2.434, 7.693, 10.544], [2.284, 4.589, 9.988], [6.349, 4.383, 5.737], [6.645, 9.088, 9.155], [3.398, 7.912, 11.846], [2.456, 3.649, 11.316], [4.886, 8.167, 11.265], [3.03, 7.819, 6.089], [0.044, 4.913, 8.467], [0.39, 0.571, 9.438], [9.417, 2.768, 12.297], [8.181, 0.862, 10.977], [8.379, 7.16, 14.036], [5.308, 2.699, 11.694], [4.617, 9.996, 6.258], [5.6, 1.878, 5.743], [1.66, 4.864, 8.524], [2.139, 3.711, 7.491], [3.347, 6.601, 12.797], [7.293, 8.873, 11.646], [10.538, 3.503, 13.216], [2.475, 8.848, 9.401], [7.954, 4.515, 6.001], [6.299, 8.236, 10.531], [3.749, 8.804, 8.438], [10.024, 2.492, 7.423], [2.183, 3.877, 5.87], [4.894, 2.099, 10.265], [4.959, 3.397, 7.816], [9.419, 9.796, 12.733], [8.342, 2.495, 11.123], [3.728, 3.622, 5.44], [8.817, 10.15, 6.137], [9.662, 0.844, 5.406], [1.021, 2.878, 5.275], [1.15, 9.013, 8.436], [7.581, 9.826, 15.104], [6.567, 6.811, 9.682], [2.187, 6.271, 7.928], [1.365, 4.072, 12.437], [8.747, 5.688, 14.648], [5.723, 0.973, 8.216], [9.392, 9.001, 10.18], [2.634, 10.183, 10.29], [6.803, 7.678, 8.288], [1.872, 5.429, 5.462], [10.202, 9.527, 8.92], [5.679, 7.827, 7.119], [5.744, 2.985, 15.864], [5.149, 3.364, 6.189], [10.038, 2.383, 5.795], [9.385, 9.998, 7.638], [8.171, 4.303, 7.616], [5.798, 0.552, 6.634], [3.026, 1.528, 8.57], [9.48, 3.697, 8.365], [8.848, 3.365, 5.255], [6.888, 3.175, 11.468], [4.233, 8.568, 6.924], [8.584, 9.837, 11.354], [8.988, 3.134, 9.784], [7.244, 10.468, 6.254], [8.555, 5.945, 5.484], [9.135, 7.288, 6.204], [1.979, 2.16, 10.886], [4.59, 2.032, 8.709], [8.223, 7.359, 7.563], [0.26, 7.228, 6.382], [1.817, 6.752, 6.417], [8.934, 8.699, 5.402], [1.934, 1.033, 9.736], [1.689, 1.293, 23.291], [5.846, 4.82, 19.53], [4.283, 3.043, 22.206], [0.764, 8.257, 19.612], [9.532, 6.543, 22.183], [4.484, 3.023, 20.027], [3.167, 4.792, 21.91], [9.783, 4.774, 18.316], [8.412, 4.794, 21.898], [3.409, 2.958, 18.213], [5.654, 3.047, 23.679], [8.096, 10.037, 23.716], [6.948, 1.292, 23.302], [10.068, 7.907, 17.908], [4.284, 6.545, 22.203], [8.624, 2.962, 18.334], [9.53, 10.043, 22.182], [2.84, 3.041, 23.727], [9.786, 3.129, 16.536], [1.869, 10.067, 19.918], [4.752, 10.042, 15.15], [6.949, 4.793, 23.299], [10.898, 3.043, 23.658], [1.693, 4.79, 23.293], [4.671, 4.513, 17.886], [7.574, 8.63, 18.012], [4.731, 6.568, 20.071], [5.693, 1.299, 21.72], [5.694, 8.293, 21.719], [8.097, 6.543, 23.714], [2.839, 6.543, 23.72], [4.564, 10.021, 20.093], [8.413, 8.292, 21.895], [10.94, 1.296, 21.701], [1.786, 3.24, 19.436], [9.738, 2.747, 19.995], [10.941, 8.297, 21.703], [6.95, 6.585, 16.65], [1.932, 0.273, 15.273], [6.95, 8.29, 23.298], [0.987, 7.535, 16.456], [8.097, 3.044, 23.716], [1.692, 8.294, 23.29], [7.305, 4.48, 17.789], [4.282, 10.046, 22.202], [5.653, 10.046, 23.674], [10.407, 8.737, 15.246], [2.838, 10.044, 23.723], [0.806, 1.681, 16.213], [9.811, 6.614, 20.055], [5.965, 1.347, 19.631], [4.859, 8.694, 17.936], [10.899, 6.544, 23.657], [5.653, 6.545, 23.679], [2.097, 1.165, 17.918], [8.503, 6.48, 18.028], [7.111, 10.092, 19.977], [5.913, 8.192, 19.624], [7.464, 4.749, 14.873], [0.827, 5.134, 19.68], [9.53, 3.044, 22.183], [0.725, 1.282, 19.573], [3.165, 1.295, 21.908], [10.941, 4.791, 21.705], [7.459, 1.179, 18.069], [3.168, 8.297, 21.909], [5.691, 4.798, 21.72], [9.782, 10.018, 19.973], [10.897, 10.049, 23.656], [8.412, 1.292, 21.904], [7.129, 6.489, 19.509], [3.334, 10.032, 18.474], [6.113, 8.427, 16.186], [9.827, 4.864, 13.773], [5.375, 1.685, 12.933], [6.153, 1.202, 14.79], [1.996, 8.617, 17.814], [3.084, 9.663, 14.535], [10.022, 1.014, 17.894], [8.397, 10.147, 18.67], [0.509, 4.616, 16.544], [1.366, 5.781, 17.676], [1.534, 5.74, 15.218], [7.04, 3.061, 19.793], [6.12, 4.708, 16.193], [9.592, 6.022, 16.062], [1.938, 3.322, 16.611], [3.997, 3.723, 11.907], [2.829, 7.962, 15.297], [0.496, 2.482, 14.369], [8.944, 8.898, 14.257], [4.704, 5.78, 15.322], [4.588, 1.26, 18.101], [1.902, 6.71, 20.015], [3.172, 6.245, 14.576]]}, "run_times": ["melt and quench of 2 cells with the learned potential PET-MAD, 64 runs (167 atoms): 3,027 to 7,310 s each on 4 vCPUs (AMD EPYC, Intel Xeon).", "r²SCAN relaxation, 128 runs (167 atoms): 113 to 884 s each on 16 vCPUs (AMD EPYC, Intel Xeon).", "HSE06 single point, 4 runs (167 atoms): 478 to 940 s each on 16 vCPUs (AMD EPYC, Intel Xeon)."]}